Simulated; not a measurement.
{"formula": "Na3PaGe2Se6", "space_group": "C2/m", "property": "electric field gradients and quadrupole couplings", "method": {"name": "r²SCAN+rVV10", "program": "dft", "known_error": "In our tests on 74 crystals, 83 quadrupole couplings of various elements lay typically 10% from the measured ones, and within 25% four times in five, though small ones can be far off."}, "notes": ["The gradients are for atoms at rest. Vzz is the tensor's principal value of largest size. A coupling is the size of eQVzz/h, for the isotope's tabulated quadrupole moment Q (Stone, IAEA, INDC(NDS)-0833, 2021). A site's number counts its element's sites in the structure's order. The gradients are calculated with harder PAW data than usual, which can change the gradients at elements other than Pa by about a tenth.", "Spin–orbit coupling is left out, which can move the gradients at and beside Pa. In our tests it moved some heavy elements' by next to nothing, and Bi's in Bi₂Se₃ by over half.", "The remaining notes are on the crystal's structure and ground state.", "Few compounds of Pa have been made, so a missing competing phase is likelier than usual.", "The gap in r²SCAN+rVV10 is typically 20 to 30% too narrow, by our tests.", "With spin–orbit coupling a gap in r²SCAN+rVV10 is usually too narrow, so it needn't be nearer the real one than the gap without."], "values": {"sites": {"Na1": {"Vzz_1e21_V_per_m2": -0.28, "asymmetry": 0.67, "isotope": "23Na", "quadrupole_coupling_size_MHz": 0.693, "highest_NQR_line_MHz": 0.372}, "Na2": {"Vzz_1e21_V_per_m2": -0.2, "asymmetry": 0.08, "isotope": "23Na", "quadrupole_coupling_size_MHz": 0.506, "highest_NQR_line_MHz": 0.253}, "Pa": {"Vzz_1e21_V_per_m2": 14.2, "asymmetry": 0.02, "Vzz_axis": "at 56° to its shortest bond (to Se)"}, "Ge": {"Vzz_1e21_V_per_m2": -1.04, "asymmetry": 0.02, "isotope": "73Ge", "quadrupole_coupling_size_MHz": 4.91, "highest_NQR_line_MHz": 0.818}, "Se1": {"Vzz_1e21_V_per_m2": -11.2, "asymmetry": 0.01}, "Se2": {"Vzz_1e21_V_per_m2": -10.5, "asymmetry": 0.06}}}, "structure": {"cell": {"a": 7.096, "b": 12.29, "c": 7.128, "beta": 109.34}, "sites": [["Na", "2a", 0, 0, 0], ["Na", "4g", 0, 0.3286, 0], ["Pa", "2d", 0, 0.5, 0.5], ["Ge", "4h", 0, 0.1653, 0.5], ["Se", "4i", 0.2472, 0, 0.7259], ["Se", "8j", 0.2392, 0.3362, 0.7259]], "relaxed_in": "r²SCAN+rVV10", "starting_structure": "a calculated one from the Alexandria database"}, "ground_state": {"method": "r²SCAN+rVV10", "program": "dft", "energy_above_hull_meV_per_atom": 19, "magnetic_order": "none"}, "run_times": {"this_property": ["r²SCAN+rVV10 single point with electric field gradients (12 atoms, 135 k-points, 800 eV cutoff): 34 s on 16 vCPUs (AMD EPYC)."]}}